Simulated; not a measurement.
{"formula": "CrFePd6", "space_group": "P4/mmm", "property": "electric field gradients and quadrupole couplings", "method": {"name": "r²SCAN", "program": "our DFT code", "known_error": "In our tests on 74 crystals, none a known magnet or with a U, 83 quadrupole couplings lay typically 10% from the measured ones, but small ones can be far off, and in four salts with nearly degenerate d orbitals Fe's Mössbauer splittings were mostly 1.6 to 3 times too large."}, "notes": ["The gradients are for atoms at rest. Vzz is the tensor's principal value of largest size. A coupling is the size of eQVzz/h, for the isotope's tabulated quadrupole moment Q (Stone, IAEA, INDC(NDS)-0833, 2021). A site's number counts its element's sites in the structure's order.", "The gradients are those of the magnetic state, whose order, uneven filling of the orbitals or slight distortion can give a site a gradient or an asymmetry that the structure's symmetry forbids. Where it makes a site's atoms differ, the largest is given. An NQR line leaves out the hyperfine field of that order, which would split it.", "The remaining notes are on the crystal's structure and ground state.", "r²SCAN puts the magnetic metals Cr, Fe and Co too low in energy beside many of their compounds, so one that has been made can seem unstable, most of all where that element is among its competing phases.", "r²SCAN can give a metal moments that are too large, or that the real one lacks, and can choose the wrong order."], "caution": "Some of these results are doubtful; see the notes after them.", "structure": {"cell": {"a": 3.89, "c": 7.722}, "sites": [["Cr", "1a", 0, 0, 0], ["Fe", "1b", 0, 0, 0.5], ["Pd", "1c", 0.5, 0.5, 0], ["Pd", "1d", 0.5, 0.5, 0.5], ["Pd", "4i", 0, 0.5, 0.2551]], "relaxed_in": "r²SCAN", "starting_structure": "a calculated one from the Alexandria database"}, "values": {"sites": {"Cr": {"Vzz_1e21_V_per_m2": -0.38, "asymmetry": 0.0, "Vzz_axis": "along c", "isotope": "53Cr", "quadrupole_coupling_size_MHz": 1.39, "highest_NQR_line_MHz": 0.696}, "Fe": {"Vzz_1e21_V_per_m2": -0.82, "asymmetry": 0.0}, "Pd1": {"Vzz_1e21_V_per_m2": -3.92, "asymmetry": 0.0, "isotope": "105Pd", "quadrupole_coupling_size_MHz": 62.5, "highest_NQR_line_MHz": 18.8}, "Pd2": {"Vzz_1e21_V_per_m2": -2.41, "asymmetry": 0.0, "isotope": "105Pd", "quadrupole_coupling_size_MHz": 38.4, "highest_NQR_line_MHz": 11.5}, "Pd3": {"Vzz_1e21_V_per_m2": -3.07, "asymmetry": 0.25, "isotope": "105Pd", "quadrupole_coupling_size_MHz": 49.0, "highest_NQR_line_MHz": 14.5}}}, "ground_state": {"method": "r²SCAN", "program": "our DFT code", "energy_above_hull_meV_per_atom": 16, "magnetic_order": "antiferromagnetic"}, "notes_on_the_results": {"notes": ["At Cr, a coarser mesh of k-points changes the gradient by 18%.", "By Löwdin's projections, Cr's d orbitals hold 4.86 electrons, and dxy + dx²−y² − (dxz + dyz)/2 − dz² is −0.03, with z along the axis of Vzz. These counts move charge from anions to cations, so they compare only between sites with like neighbours, and to about 0.03 electron. A positive imbalance makes Vzz more positive, but uneven p orbitals, which aren't counted, often outweigh it.", "The gradient at Pd1, Pd2 and Pd3 is what is left of large parts that cancel. In our repeats of gradients over 0.3 × 10²¹ V/m² that passed our other checks, our DFT code's and VASP's sizes differed by over a quarter at 3 of 36 sites of Pd and 12 of 55 of Pt.", "At Fe, Pd1, Pd2 and Pd3, a coarser mesh of k-points may change the gradient by up to a quarter, or by 0.04 × 10²¹ V/m² where it is small.", "The remaining notes are on the crystal's structure and ground state.", "In its magnetic order, a distortion shifts atoms by up to 0.03 Å, which is averaged out in the structure that is given."]}, "run_times": {"this_property": ["Our DFT code, r²SCAN single point with electric field gradients, 2 runs (32 atoms, spin-polarised): 60 s (128 k-points) and 1.9 min (256 k-points) on 16 vCPUs (AMD EPYC).", "Our DFT code, r²SCAN single point (32 atoms, 196 k-points, spin-polarised): 1.8 min on 16 vCPUs (AMD EPYC).", "Together these used 74 vCPU-minutes."]}}